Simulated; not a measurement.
{"formula": "KBaMnO4", "space_group": "Pnma", "property": "magnetic ground state among collinear orders", "method": {"name": "r²SCAN+U (U = 1.7 eV on Mn)", "program": "dft", "known_error": "On oxides and halides with a U in our tests, it told rightly whether a magnet has a net moment or is an antiferromagnet in 158 of 184, missed measured ordered moments by 0.3 μB on average, and gave an order to 10 of 11 that really have none. Its competing phases and elements may have used one too. Put on one zero, their energies agreed within 0.13 meV per atom in nine of ten, but about one magnetic run in fifty ended in another state."}, "notes": ["The moments are spins alone, and a site's is that within a sphere whose radius is about 0.4 of its atom's shortest bond.", "A label such as O1 counts that element's sites, in the structure's order.", "In our tests on oxides, the gap in r²SCAN with a U missed measured ones by 0.5 eV on average, and was about as often too wide as too narrow."], "caution": "Some of these results are doubtful; see the notes after them.", "structure": {"cell": {"a": 7.779, "b": 5.802, "c": 10.285}, "sites": [["K", "4c", 0.1584, 0.25, 0.0807], ["Ba", "4c", 0.4906, 0.25, 0.8072], ["Mn", "4c", 0.2327, 0.25, 0.4184], ["O", "4c", 0.0156, 0.25, 0.4189], ["O", "4c", 0.3047, 0.25, 0.5743], ["O", "8d", 0.197, 0.51, 0.8428]], "relaxed_in": "r²SCAN+U (U = 1.7 eV on Mn)", "starting_structure": "a calculated one from the Materials Project"}, "values": {"magnetic_order": "ferromagnetic", "kind_of_order_is_decided_in_this_method": false, "net_moment_μB_per_formula_unit": 2.0, "magnetisation_T": 0.2, "site_moments_μB": {"Mn": 1.53, "O1": 0.04, "O2": 0.03}, "list_of_orders": [{"order": "parallel spins", "energy_meV_per_magnetic_atom": 0}, {"order": "spins opposed in all of the Mn–Mn pairs at 4.93 Å, none at 5.21 Å and none at 5.80 Å", "energy_meV_per_magnetic_atom": 0.1}, {"order": "spins opposed in none of the Mn–Mn pairs at 4.93 Å, half at 5.21 Å and none at 5.80 Å", "energy_meV_per_magnetic_atom": 0.4}, {"order": "spins opposed in half of the Mn–Mn pairs at 4.93 Å, half at 5.21 Å and none at 5.80 Å", "energy_meV_per_magnetic_atom": 0.5}]}, "ground_state": {"method": "r²SCAN+U", "program": "dft", "energy_above_hull_meV_per_atom": 0}, "notes_on_the_results": {"notes": ["By their coarse meshes of k-points, the list's energies can be several meV off.", "The lowest orders that were compared lie within 1 meV per magnetic atom of each other, so in this method the crystal would order only below about 10 K, if at all, unless other pairs of spins couple more strongly.", "The magnetic order is undecided, since the lowest states are too close to rank with confidence. One of them has opposed spins and no net moment, and the values are for another.", "This is the lowest state found from 11 collinear starts. The list's distances and energies, per Mn, are from rougher runs with fewer k-points, on the structure relaxed from parallel spins. With the full k-points, and relaxed only where that promised a gain, the best other state lies 0.1 meV per Mn higher. The gap depends on the order: in r²SCAN+U and on the same k-points, another state, with opposed spins and no net moment, has a gap that is 0.11 eV wider. In the rougher runs, an opposed order at +0.6 meV per Mn has a gap in r²SCAN+U that is 0.32 eV wider than parallel spins'. The list leaves out further states, from +0.5 up.", "The electrons with a U may settle in several states, and this is the lowest that a search found in this cell."]}}